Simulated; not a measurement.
{"formula": "UMn2Ge2", "space_group": "I4/mmm", "property": "surface energy and work function", "of": {"face": "(1 0 1)", "terminations": ["Mn, with Ge at 0.54 Å beneath it as cut", "U, with Mn at 0.95 Å beneath it as cut"]}, "method": {"name": "r²SCAN on a slab", "program": "dft", "known_error": "In our r²SCAN tests on four faces of Fe and Ni, work functions were 0.25 to 1.0 eV too low, and Fe's mean surface energy matched measurement; other magnets' are untested."}, "notes": ["Its f electrons can settle in other orbitals than the crystal's, which isn't checked directly. In our tests that moved a metal's surface energy by about 0.1 J/m², and made an oxide's far too high.", "The surface stress is rough: in our test on one face of a metal, it went from 0.8 to 1.9 N/m with the mesh and the thickness.", "The moments are sizes, for each element's outermost atoms, however deep those lie. Each is within a sphere whose radius is about 0.4 of its atom's shortest bond, so a change in that bond at the face changes the value by that alone.", "The slab's two sides differ, so its energy and stress are their means, and any pair of numbers is in the order of the terminations.", "The slab is bare and stoichiometric. A learned potential (PET-OMat) chose its cut and starting positions, from which r²SCAN relaxed it, with its middle held. A reconstruction may have been missed, and no other thickness was tried.", "The values leave out spin–orbit coupling.", "The remaining notes are on the crystal's structure and ground state.", "A partly filled 5f shell has several states in r²SCAN, and a calculation can end in one that is up to 0.1 eV per atom above the lowest, with another gap and another ranking of the magnetic orders. In our tests, r²SCAN's volumes for metals with moments on uranium ran from 4% too small to 7% too large.", "DFT can miss strong correlation in the 5f bands of uranium, so the real states at the Fermi level may be quite different.", "r²SCAN can give a metal moments that are too large, or that the real one lacks, and can choose the wrong order.", "r²SCAN's large moments on Mn made several metals' volumes over 5% too large in our tests."], "caution": "Some of these results are doubtful; see the notes after them.", "values": {"mean_surface_energy_J_per_m2": 1.97, "work_function_eV": [4.66, 2.74], "mean_tensile_surface_stress_averaged_over_directions_N_per_m": -0.2, "outer_atoms_move_out_from_slab_middle_A": [{"Mn": -1.11}, {"U": -0.27}], "moment_within_spheres_of_topmost_atoms_μB": [{"Mn": 1.13, "U": 1.25}, {"Mn": 3.63, "U": 2.76}], "their_moment_within_spheres_in_the_crystal_μB": [{"Mn": 3.54, "U": 2.56}, {"Mn": 3.54, "U": 2.56}]}, "structure": {"cell": {"a": 4.073, "c": 11.005}, "sites": [["U", "2a", 0, 0, 0], ["Mn", "4d", 0, 0.5, 0.25], ["Ge", "4e", 0, 0, 0.3841]], "relaxed_in": "r²SCAN", "starting_structure": "a measured one from the Crystallography Open Database", "slab": {"atoms": 30, "thickness_A": 11.7, "surface_cell": {"a": 3.99, "b": 11.76, "gamma": 90.0}}}, "ground_state": {"method": "r²SCAN", "program": "dft", "energy_above_hull_meV_per_atom": 0, "magnetic_order": "antiferromagnetic"}, "notes_on_the_results": {"notes": ["Those differ slightly, which adds to the error of any difference between the runs, and can by itself fail a check.", "Relaxing forms new U–Mn bonds of 2.06 Å in place of severed ones.", "It moves Mn atoms by up to 1.2 Å, so the values are of a face that has rearranged, and may no longer end as it was cut.", "The slab was started in the crystal's magnetic order, and no other was tried, but the spins of some Mn atoms near a face turned over. Some Mn atoms near a face lost over 1.5 μB. That may be real, but the run may also have settled in a higher state, which would make its values false.", "The cut breaks 17.0 U–Ge (3.15 Å), 17.0 U–Mn (3.35 to 3.50 Å), 8.5 Mn–Ge (2.51 Å) and 8.5 Mn–Mn (2.88 Å) bonds per nm², for the two new faces together.", "Another cut of this face, which the learned potential puts about as low or lower, wasn't calculated to the end or failed a check.", "The remaining notes are on the crystal's structure and ground state.", "Its volume ends 7% larger than in the measured structure from which it began, which is beyond the usual error.", "The ground state's moments on uranium are the spins alone, without the orbital moments that spin–orbit coupling brings. The real moments on uranium, and their order, may be quite different, and in many such metals they vanish.", "In its magnetic order, a distortion strains the crystal by up to 2.0% and shifts atoms by up to 0.06 Å, which is averaged out in the structure that is given."]}, "run_times": {"this_property": ["The learned potential PET-OMat, first guess at the structure, which DFT may not use (10 atoms): 8 s on 4 vCPUs (Intel Xeon).", "The learned potential PET-OMat, screening and relaxations of candidate slabs, 3 runs (at most 96 atoms): from 27 s (1 face) to 5.7 min (13 faces) on 16 vCPUs (AMD EPYC), summing to 7.6 min.", "r²SCAN relaxation in a fixed cell, 3 runs (spin-polarised, cell with vacuum): from 3.2 min (10 atoms, 90 k-points, 6 steps) to 1.9 h (40 atoms, 30 k-points, 14 steps) on 16 vCPUs (AMD EPYC), summing to 2.2 h.", "r²SCAN single point, with its SCF unconverged (40 atoms, 56 k-points, spin-polarised, cell with vacuum): 47 min on 16 vCPUs (AMD EPYC).", "r²SCAN single point (40 atoms, 56 k-points, spin-polarised, cell with vacuum): 42 min on 32 vCPUs (AMD EPYC).", "r²SCAN single point, 7 runs (spin-polarised): from 88 s (10 atoms, 1,176 k-points) to 31 min (30 atoms, 70 k-points, cell with vacuum) on 16 vCPUs (AMD EPYC), summing to 51 min.", "r²SCAN relaxation in a fixed cell (30 atoms, 40 k-points, spin-polarised, cell with vacuum, 8 steps): 6.6 min on 16 vCPUs (AMD EPYC).", "r²SCAN relaxation in a fixed cell, with its SCF unconverged (30 atoms, 40 k-points, spin-polarised, cell with vacuum, 5 steps): 1.8 h on 16 vCPUs (AMD EPYC).", "r²SCAN relaxation in a fixed cell, unfinished (30 atoms, 40 k-points, spin-polarised, cell with vacuum): 5.0 h on 32 vCPUs (Intel Xeon).", "Together these used 276 vCPU-hours.", "These runs were for 5 cuts of its faces together."]}}